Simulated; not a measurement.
{"material": "amorphous Sb₂₂Te₅₉Se₁₉", "nominal_atomic_percent": {"Sb": 22.0, "Se": 19.0, "Te": 59.0}, "how_its_cells_were_made": "A learned potential (a NEP) cooled 6 melts of about 100 atoms (starting temperature 1200 K) at 0.7 K/ps, under 0.3 GPa, and another, PET-MAD, annealed them. VASP, in r²SCAN+rVV10 without spin, then relaxed each glass's atoms and volume at 0 K. The melts were cooled under a load, which was chosen to bring six trial glasses near their measured densities. So fast a quench leaves more disorder than a real glass has, and the composition may really crystallise or unmix.", "cells": 6, "density": {"method": "The volume that VASP's r²SCAN+rVV10 gave after the learned potential's quench.", "known_error": "It was about 4% under the measured density in 32 chalcogenide glasses and films.", "g_per_cm3": 5.68}, "thermal_conductivity": {"method": "Calculated by the harmonic theory of Allen and Feldman, in r²SCAN+rVV10 without spin, by our plane-wave PAW DFT code. That relaxed each cell's atoms again at its volume, to 0.003 eV/Å, and found its force constants by perturbation theory, at 300 eV and Γ. They were interpolated to 4×4×4 wavevectors, with the long-ranged forces of the Born charges. Those forces are left out in cells 1, 2, 3, 4 and 6, where the filled and empty levels at that k-point, which may be a defect's, lie within 0.5 eV, and the levels there are smeared by 0.05 eV. A mode's diffusivity sums its couplings to the others by the heat flux, and we gave that sum's delta function a Gaussian's standard deviation of 0.27 meV, which is four spacings of the lower half of the modes. The modes have Bose–Einstein statistics, and the structure is frozen at every temperature. Anharmonicity, the long free paths of sound waves, any electrons' heat and a film's interfaces are left out.", "known_error": "It usually reads low, and it failed its check on changes. For about 35 chalcogenide glasses and films at room temperature, it gave a median of about 0.75 of the measured value, and 0.6 to 1.15 for eight in ten. Most bulk selenides read about 0.7, as did Ge₂Sb₂Te₅, the best-measured film, while one laboratory's films and two Te-rich glasses mostly read high. It followed the changes among bulk Ge–Ga–Se glasses, but among like tellurides it did worse than assuming none. Other temperatures are unchecked, and many such glasses soften or crystallise below 600 K.", "numerical_tests": "In tests on about ten chalcogenide cells, another k-point moved the value at 300 K by up to 4%, and the recommended 500 eV by about 1% at most. Leaving out the Born charges' forces lowered it by 2 to 6%. VASP's force constants, with our own sum, gave 7% more in one cell. Twice the atoms moved GeSe₂'s by −1 ± 3%.", "cautions": ["Some of these results are doubtful; see the notes after them."], "at_300_k_w_per_m_k": 0.16, "its_standard_error_over_the_cells": 0.002, "by_cell_at_300_k_w_per_m_k": {"1": 0.155, "2": 0.16, "3": 0.165, "4": 0.162, "5": 0.162, "6": 0.154}, "thermal_diffusivity_at_300_k_mm2_per_s": 0.135, "by_temperature_w_per_m_k": {"100 K": 0.15, "150 K": 0.156, "200 K": 0.158, "250 K": 0.159, "300 K": 0.16, "400 K": 0.16, "500 K": 0.161, "600 K": 0.161}, "notes_on_the_results": {"cautions": ["In every cell, some interpolated modes away from Γ are imaginary, and are left out."]}}, "minimum_thermal_conductivity": {"method": "Cahill and Pohl's formula, for comparison, with the speeds of sound from Voigt's averages of VASP's r²SCAN+rVV10 elastic constants. For those a learned potential proposed how the ions follow a strain.", "known_error": "It reads high. For about 35 chalcogenides, the value at 300 K was a median 1.3 times the measured one, and 1.1 to 2.1 for eight in ten. Such cells' Young's moduli average about 14% under the measured ones, so the speeds are probably a little low.", "longitudinal_and_transverse_speeds_km_per_s": [2.24, 1.2], "at_300_k_w_per_m_k": 0.24, "at_high_temperature_w_per_m_k": 0.25}, "thermodynamics": {"method": "Our harmonic sums over the same r²SCAN+rVV10 modes of our DFT code, at constant volume.", "known_error": "They weren't checked against measurements. They leave out anharmonicity, expansion, the glass transition and the configurational entropy.", "heat_capacity_j_per_g_k": {"100 K": 0.178, "150 K": 0.195, "200 K": 0.203, "250 K": 0.206, "300 K": 0.208, "400 K": 0.21, "500 K": 0.211, "600 K": 0.212}, "vibrational_entropy_at_300_k_j_per_k_and_mole_of_atoms": 49.9, "zero_point_energy_mev_per_atom": 17.6}, "vibrations": {"method": "Our sums over the same harmonic r²SCAN+rVV10 modes and Allen–Feldman diffusivities of our DFT code, with the cells pooled. A participation ratio is 1 where all atoms share a mode's energy equally.", "known_error": "They weren't checked against measurements. In four cells of various glasses, VASP's wavenumbers agreed within about 5 cm⁻¹ (root mean square). So small a cell describes the lowest band poorly, and overstates a localised mode's participation ratio.", "columns": ["per cent of the modes", "their mean diffusivity in mm²/s", "per cent of the conductivity at 300 K", "their mean participation ratio at Γ", "per cent of the infrared intensity at Γ, by the Born charges of cell 5"], "by_wavenumber_per_cm": {"0 to 20": [3.7, 0.525, 14.8, 0.4, 1.9], "20 to 40": [13.2, 0.268, 26.8, 0.5, 5.9], "40 to 60": [16.4, 0.191, 23.6, 0.49, 9.0], "60 to 80": [15.2, 0.134, 15.4, 0.43, 12.5], "80 to 100": [11.5, 0.093, 8.0, 0.33, 13.8], "100 to 120": [7.4, 0.06, 3.3, 0.2, 13.0], "120 to 140": [7.4, 0.052, 2.8, 0.19, 13.5], "140 to 160": [9.1, 0.046, 3.0, 0.2, 12.3], "160 to 180": [8.0, 0.027, 1.6, 0.14, 7.3], "180 to 200": [3.6, 0.014, 0.4, 0.07, 7.2], "200 to 220": [3.7, 0.008, 0.2, 0.06, 3.2], "220 to 240": [0.5, 0.003, 0.0, 0.03, 0.4]}}, "run_times": ["r²SCAN+rVV10 relaxation, perturbation theory and Allen–Feldman sums in our DFT code, 5 runs (100 atoms): 3,087 to 3,651 s each on 16 vCPUs (AMD EPYC).", "r²SCAN+rVV10 relaxation, perturbation theory with a field and Allen–Feldman sums in our DFT code (100 atoms): 3,411 s on 16 vCPUs (AMD EPYC)."]}